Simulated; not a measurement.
{"formula": "Sr2Sb2O2Te3", "space_group": "C2/m", "property": "relaxed structure and formation energy", "method": {"name": "r²SCAN+rVV10", "program": "dft", "known_error": "On compounds with a large volume per atom in our tests, it missed measured formation enthalpies by 0.06 eV per atom and volumes by 1.7% on average. Its competing phases and elements may have used one too. Put on one zero, their energies agreed within 0.13 meV per atom in nine of ten, but about one magnetic run in fifty ended in another state."}, "notes": ["A learned potential took the relaxation's first steps, and DFT finished it. No distortion of lower symmetry was looked for, except any that an order of spins or orbitals brings, so the crystal may be unstable against one.", "The values with spin–orbit coupling rest on a further run, with no atom moved. All the others leave it out.", "The hull is built from a list of measured and predicted phases of these elements, in the same method. Most of those were relaxed by a learned potential and then loosely by DFT, which in a few left the potential's cell as it was.", "A label such as Te1 counts that element's sites, in the structure's order.", "Our list of phases has no other structure of this formula, so none was compared.", "Without spin–orbit coupling, a narrow gap in r²SCAN+rVV10 of a compound of Sb, Te, Hg or Tl can be too wide as well as too narrow."], "caution": "Some of these results are doubtful; see the notes after them.", "structure": {"cell": {"a": 13.977, "b": 4.225, "c": 9.596, "beta": 121.16}, "sites": [["Sr", "4i", 0.1167, 0, 0.4064], ["Sb", "4i", 0.3103, 0, 0.8535], ["O", "4i", 0.3122, 0, 0.6483], ["Te", "2a", 0, 0, 0], ["Te", "4i", 0.3706, 0, 0.2849]], "relaxed_in": "r²SCAN+rVV10", "before_relaxation": {"source": "a guess, made by putting other elements into another crystal's structure, and relaxing or resizing it with learned potentials", "space_group": "C2/m", "cell": {"a": 14.153, "b": 4.217, "c": 9.741, "beta": 121.62}, "sites": [["Sr", "4i", 0.1173, 0, 0.4031], ["Sb", "4i", 0.3073, 0, 0.8491], ["O", "4i", 0.3105, 0, 0.6475], ["Te", "2a", 0, 0, 0], ["Te", "4i", 0.3715, 0, 0.2925]]}}, "values": {"formation_energy_eV_per_atom": -1.532, "energy_above_hull_meV_per_atom": 0, "cohesive_energy_eV_per_atom": 4.05, "band_gap_eV": 0.37, "gap_is_direct": false, "least_direct_gap_eV": 0.77, "density_g_per_cm3": 5.71, "volume_Å3_per_atom": 26.94, "magnetic_order": "none", "formation_energy_with_spin_orbit_eV_per_atom": -1.524, "band_gap_with_spin_orbit_eV": 0.31, "least_direct_gap_with_spin_orbit_eV": 0.61, "dimensions_of_bonding": 3, "is_polar": false, "nearest_neighbours_Å": {"Sb–O": 1.98, "Sr–O": 2.5, "Sb–Te": 3.02}, "neighbours": {"Sr": "3 O (2 at 2.50 and 1 at 2.51 Å) and 5 Te (1 at 3.36, 2 at 3.57 and 2 at 3.67 Å) [SrO₃Te₅ square antiprism; 1 more Te at 4.27 Å]", "Sb": "1 O at 1.98 Å and 4 Te (2 at 3.02 and 2 at 3.10 Å) [SbOTe₄ square pyramid]", "O": "1 Sb at 1.98 Å and 3 Sr (2 at 2.50 and 1 at 2.51 Å)", "Te1": "4 Sb at 3.10 Å and 2 Sr at 3.36 Å", "Te2": "2 Sb at 3.02 Å (89° apart) and 4 Sr (2 at 3.57 and 2 at 3.67 Å)"}, "shortest_distances_of_other_pairs_Å": {"Sr–Sb": 3.7, "Sr–Sr": 3.83}, "lowest_mixture_of_other_formulas": [{"formula": "Sr2Sb2O5", "space_group": "Pnma", "share_of_atoms": 0.4, "formation_energy_eV_per_atom": -2.355, "structure_is_by_analogy": true}, {"formula": "Sb2Te3", "space_group": "R-3m", "share_of_atoms": 0.333, "formation_energy_eV_per_atom": -0.128, "structure_is_from": "the Materials Project"}, {"formula": "SrTe", "space_group": "Fm-3m", "share_of_atoms": 0.267, "formation_energy_eV_per_atom": -2.04, "structure_is_from": "the Materials Project"}], "energy_above_that_mixture_meV_per_atom": -4}, "notes_on_the_results": {"notes": ["With a gap as narrow as this crystal's, r²SCAN+rVV10 can put the wrong valley lowest, as it does in Ge.", "Through its 3 O and 5 Te, Sr shares faces with 3 Sr and 1 Sb, edges with 4 Sr and 3 Sb, and corners with 1 Sr and 6 Sb. Through its 1 O and 4 Te, Sb shares a face with 1 Sr, edges with 3 Sr and 3 Sb, and corners with 6 Sr and 2 Sb (Sb–Te–Sb 180°).", "The formation energy is relative to fcc Sr (ferromagnetic in r²SCAN+rVV10, unlike the real metal; the moments lower that metal by about 8 meV per Sr atom), rhombohedral Sb, O₂ molecules and trigonal Te.", "The relaxed crystal is itself among the listed phases, one built by analogy with a form of Sr₂Sb₂O₂Se₃.", "No moments survive from a start with parallel spins.", "The band gap is indirect, from the zone-boundary point k = (1, 0, 0) to the zone-boundary point k = (0.5, 0.5, 0). The least direct gap lies at the zone-boundary point k = (1, 0, 0). Here k is in the reciprocal axes of the conventional cell."]}, "run_times": {"relaxation_and_ground_state": ["The learned potential PET-MAD, first guess at the structure, which DFT may not use (9 atoms): 13 s on 4 vCPUs (Intel Xeon).", "r²SCAN+rVV10 single point, 2 runs (9 atoms, 48 k-points): 11 s and 16 s (spin-polarised) on 4 vCPUs (AMD EPYC).", "r²SCAN+rVV10 single point (9 atoms, 189 k-points): 12 s on 16 vCPUs (AMD EPYC).", "r²SCAN+rVV10 relaxation (9 atoms, 81 k-points, 6 steps): 9 s on 16 vCPUs (AMD EPYC).", "r²SCAN+rVV10 single point with band energies, 2 runs (9 atoms, 108 k-points): 8 s (bands at 39 k-points) and 13 s (bands at 180 k-points) on 16 vCPUs (AMD EPYC).", "r²SCAN+rVV10+SOC single point with band energies (9 atoms, 48 k-points, bands at 12 k-points): 13 s on 16 vCPUs (AMD EPYC).", "Together these used 17 vCPU-minutes."]}}